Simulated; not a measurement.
{"formula": "RbAgO", "space_group": "I4/mmm", "property": "elastic stiffness", "method": {"name": "r²SCAN, from the stresses under strains of about 1% with the atoms relaxed, at 0 K", "program": "dft", "known_error": "In our tests of r²SCAN on semiconductors and insulators without moments, the bulk modulus was typically 6% from the measured one (167 crystals), and the shear modulus 4%, mostly too high (57)."}, "notes": ["The constants are the independent ones, in Voigt's notation, with x along a and y in the plane of a and b.", "The first three moduli are a polycrystal's, as Hill's means of Reuss's and Voigt's bounds, and they give the sound speeds and the Debye temperature. The hydrostatic bulk modulus is a single crystal's, in the limit of zero pressure. The minimum conductivity is Cahill's estimate of what vibrations alone would carry in the same solid fully disordered, at high temperature, and isn't the crystal's.", "An elastically stable crystal can still have unstable vibrations.", "The remaining notes are on the crystal's structure and ground state.", "r²SCAN puts Cu's and Ag's filled d levels too high, so such a compound's gap is typically 0.8 to 1.5 eV too narrow, and can close."], "values": {"bulk_modulus_GPa": 29.1, "shear_modulus_GPa": 11.6, "young_modulus_GPa": 30.8, "poisson_ratio": 0.32, "elastically_stable": true, "elastic_constants_GPa": {"C11": 49.9, "C12": 23.6, "C13": 15.3, "C33": 54.0, "C44": 7.0, "C66": 16.1}, "density_g_per_cm3": 4.76, "hydrostatic_bulk_modulus_GPa": 29.1, "bulk_modulus_bounds_GPa": [29.1, 29.1], "shear_modulus_bounds_GPa": [10.6, 12.7], "universal_anisotropy_index": 0.98, "bulk_over_shear_modulus": 2.51, "young_moduli_along_x_y_z_GPa": [37.4, 37.4, 47.6], "linear_compressibilities_along_x_y_z_per_TPa": [11.1, 11.1, 12.3], "longitudinal_sound_speed_km_per_s": 3.06, "transverse_sound_speed_km_per_s": 1.56, "mean_sound_speed_km_per_s": 1.75, "debye_temperature_K": 180, "minimum_lattice_thermal_conductivity_W_per_m_K": 0.41}, "structure": {"cell": {"a": 10.043, "c": 5.794}, "sites": [["Rb", "8i", 0.3144, 0, 0], ["Ag", "8h", 0.3549, 0.3549, 0], ["O", "8j", 0.2111, 0.5, 0]], "relaxed_in": "r²SCAN", "starting_structure": "a measured one from the Crystallography Open Database"}, "ground_state": {"method": "r²SCAN", "program": "dft", "energy_above_hull_meV_per_atom": 0, "magnetic_order": "none"}, "run_times": {"this_property": ["r²SCAN relaxation in a fixed cell for the elastic constants, 4 runs (12 atoms, 81 k-points): from 11 s (4 steps) to 13 s (3 steps) on 16 vCPUs (AMD EPYC), summing to 49 s.", "r²SCAN relaxation in a fixed cell for the elastic constants (12 atoms, 81 k-points, 2 steps): 19 s on 4 vCPUs (AMD EPYC).", "Together these used 14 vCPU-minutes."]}}